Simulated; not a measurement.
{"formula": "Na3Ni2GaO6", "space_group": "C2/m", "property": "effective masses", "method": {"name": "r²SCAN+U without spin–orbit coupling or phonons, as the bare bands' conductivity masses, averaged over each edge's carriers at 300 K", "program": "The DFT code and BoltzTraP2 26.3.1"}, "notes": ["A carrier's mass is the harmonic mean over directions.", "The distance to the next band is the least at one k-point, among the states within 0.1 eV of the edge.", "The moments are held in their order, which a real crystal may have lost at 300 K. Another order, even of nearly the same energy, can halve or double a heavy mass.", "These masses can depend strongly on the U, and with the same U two codes differed by a quarter in one of our tests. Real carriers in such a crystal may hop as small polarons, which are left out.", "The remaining notes are on the crystal's structure and ground state.", "In our tests on oxides, the gap in r²SCAN with a U missed measured ones by 0.5 eV on average, and was about as often too wide as too narrow.", "r²SCAN+U can choose the wrong magnetic order, or give one to a crystal that really has none."], "caution": "Some of these results are doubtful; see the notes after them.", "structure": {"cell": {"a": 5.297, "b": 8.601, "c": 5.595, "beta": 110.2}, "sites": [["Na", "2a", 0, 0, 0], ["Na", "4g", 0, 0.3313, 0], ["Ni", "4h", 0, 0.1673, 0.5], ["Ga", "2d", 0, 0.5, 0.5], ["O", "4i", 0.2195, 0, 0.6922], ["O", "8j", 0.2166, 0.3299, 0.7006]], "relaxed_in": "r²SCAN+U (U = 2.4 eV on Ni)", "starting_structure": "a calculated one from the Alexandria database"}, "values": {"electron_mass_mₑ": 3.3, "electron_masses_by_direction_mₑ": {"along b": 1.7, "at 13° from the normal to the ab plane": 4.1, "at 13° from a": 12}, "electron_density_of_states_mass_mₑ": 3.4, "effective_density_of_conduction_states_at_300_K_per_cm3": 1.6e+20, "distance_to_the_next_conduction_band_of_its_spin_eV": 0.47, "hole_mass_mₑ": 4.1, "hole_masses_by_direction_mₑ": {"at 2° from a": 1.6, "at 2° from the normal to the ab plane": 15, "along b": 21}, "hole_density_of_states_mass_mₑ": 7.9, "effective_density_of_valence_states_at_300_K_per_cm3": 5.6e+20, "distance_to_the_next_valence_band_of_its_spin_eV": 0.11}, "ground_state": {"method": "r²SCAN+U", "program": "dft", "energy_above_hull_meV_per_atom": 9, "magnetic_order": "antiferromagnetic"}, "notes_on_the_results": {"notes": ["The gap of these bands, 0.82 eV, is well under HSE06's, 2.33, but HSE06 can overstate the gaps of such compounds, so either may be the nearer.", "The magnetic cell is twice as large as the crystal's primitive cell. That folds the bands, so the next band can be the same one, brought from another wavevector."], "on_the_method": {"known_error": "We have no test on magnets or on bands as narrow as its electrons' and holes', whose masses depend strongly on the functional and the U, and whose real carriers often hop as small polarons."}}, "run_times": {"this_property": ["r²SCAN+U single point with band energies, 5 runs (24 atoms, 180 k-points, spin-polarised): from 26 s (bands at 300 k-points) to 1.7 min (bands at 320 k-points) on 16 vCPUs, summing to 4.8 min.", "BoltzTraP2, band interpolation and Boltzmann transport (24 atoms, 8 bands, 592 irreducible k-points): 12 s on 4 vCPUs (Intel Xeon).", "Together these used 78 vCPU-minutes."]}}